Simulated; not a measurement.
{"formula": "Ag2GaAlSe4", "space_group": "I-4", "property": "relaxed structure and formation energy", "method": {"name": "r²SCAN+rVV10", "program": "dft", "known_error": "On compounds with a large volume per atom in our tests, it missed measured formation enthalpies by 0.06 eV per atom and volumes by 1.7% on average. Its competing phases and elements may have used one too. Put on one zero, their energies agreed within 0.13 meV per atom in nine of ten, but about one magnetic run in fifty ended in another state."}, "notes": ["A learned potential took the relaxation's first steps, and DFT finished it. No distortion of lower symmetry was looked for, except any that an order of spins or orbitals brings, so the crystal may be unstable against one.", "The hull is built from a list of measured and predicted phases of these elements, in the same method. Most of those were relaxed by a learned potential and then loosely by DFT, which in a few left the potential's cell as it was.", "In our tests the cohesive energies of 22 transition metals missed by 0.4 eV per atom on average, and a compound carries its elements' errors in proportion.", "A label such as Ag1 counts that element's sites, in the structure's order.", "The formation energy is relative to fcc Ag, α-Ga, fcc Al and trigonal Se.", "Our list of phases has no other structure of this formula, so none was compared.", "r²SCAN+rVV10 puts Cu's and Ag's filled d levels too high, so such a compound's gap is typically 0.6 to 1.1 eV too narrow, and can close."], "structure": {"cell": {"a": 5.985, "c": 10.886}, "sites": [["Ag", "2a", 0, 0, 0], ["Ag", "2c", 0, 0.5, 0.25], ["Ga", "2b", 0, 0, 0.5], ["Al", "2d", 0, 0.5, 0.75], ["Se", "8g", 0.2163, 0.2509, 0.6259]], "relaxed_in": "r²SCAN+rVV10", "before_relaxation": {"source": "a calculated one from the Open Quantum Materials Database", "space_group": "I-4", "cell": {"a": 6.055, "c": 11.136}, "sites": [["Ag", "2a", 0, 0, 0], ["Ag", "2c", 0, 0.5, 0.25], ["Ga", "2b", 0, 0, 0.5], ["Al", "2d", 0, 0.5, 0.75], ["Se", "8g", 0.2172, 0.2518, 0.6263]]}}, "values": {"formation_energy_eV_per_atom": -0.612, "energy_above_hull_meV_per_atom": 1, "cohesive_energy_eV_per_atom": 3.6, "band_gap_eV": 1.3, "gap_is_direct": true, "least_direct_gap_eV": 1.3, "density_g_per_cm3": 5.35, "volume_Å3_per_atom": 24.37, "magnetic_order": "none", "dimensions_of_bonding": 3, "is_polar": false, "nearest_neighbours_Å": {"Al–Se": 2.39, "Ga–Se": 2.41, "Ag–Se": 2.64}, "neighbours": {"Ag1": "4 Se at 2.64 Å [AgSe₄ tetrahedron, angles 106 to 117°]", "Ag2": "4 Se at 2.64 Å [AgSe₄ tetrahedron, angles 105 to 118°]", "Ga": "4 Se at 2.41 Å [GaSe₄ tetrahedron]", "Al": "4 Se at 2.39 Å [AlSe₄ tetrahedron]", "Se": "1 Al at 2.39 Å, 1 Ga at 2.41 Å and 2 Ag at 2.64 Å"}, "lowest_mixture_of_other_formulas": [{"formula": "AgAlSe2", "space_group": "I-42d", "share_of_atoms": 0.5, "formation_energy_eV_per_atom": -0.712, "structure_is_from": "the Materials Project"}, {"formula": "AgGaSe2", "space_group": "I-42d", "share_of_atoms": 0.5, "formation_energy_eV_per_atom": -0.515, "structure_is_from": "the Materials Project"}], "energy_above_that_mixture_meV_per_atom": 1}, "notes_on_the_results": {"notes": ["Through its 4 Se, each Ag shares corners with 4 Ag (Ag–Se–Ag 100°), 4 Ga and 4 Al. Through its 4 Se, Ga shares corners with 8 Ag and 4 Al. Through its 4 Se, Al shares corners with 8 Ag and 4 Ga.", "The relaxed crystal is itself among the listed phases, one from Alexandria.", "No moments survive from a start with parallel spins.", "The band gap is direct, at Γ."]}, "run_times": {"relaxation_and_ground_state": ["The learned potential PET-MAD, first guess at the structure, which DFT may not use (8 atoms): 12 s on 4 vCPUs (Intel Xeon).", "r²SCAN+rVV10 single point, 2 runs (8 atoms): 13 s (200 k-points) and 22 s (4×4×4 k-mesh, spin-polarised) on 4 vCPUs.", "r²SCAN+rVV10 relaxation (8 atoms, 4×4×4 k-mesh, 5 steps): 8 s on 4 vCPUs (AMD EPYC 9R45).", "r²SCAN+rVV10 single point with band energies, 2 runs (8 atoms, 4×4×4 k-mesh): 10 s (bands at 3 k-points) and 19 s (bands at 62 k-points) on 4 vCPUs (AMD EPYC).", "Together these used 5.6 vCPU-minutes."]}}